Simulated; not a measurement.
{"formula": "SrSiO3", "space_group": "C2/c", "property": "band gap", "method": {"name": "HSE06, without phonons or spin–orbit coupling, but for the values that name the coupling", "program": "dft"}, "notes": ["HSE06's band edges were sought on its k-mesh, at points where the ground state's bands lie at or near their edges, and where its own levels pointed to a narrower gap. So a place that symmetry doesn't fix is usually taken from those bands, and is only rough.", "Coordinates of k are in the reciprocal axes of the conventional cell."], "structure": {"cell": {"a": 12.347, "b": 7.153, "c": 10.89, "beta": 111.61}, "sites": [["Sr", "4c", 0.25, 0.25, 0], ["Sr", "8f", 0.0868, 0.2404, 0.4991], ["Si", "4e", 0, 0.8315, 0.25], ["Si", "8f", 0.1239, 0.4579, 0.2462], ["O", "4e", 0, 0.3686, 0.25], ["O", "8f", 0.0472, 0.0655, 0.8893], ["O", "8f", 0.1067, 0.3105, 0.7482], ["O", "8f", 0.127, 0.4079, 0.1049], ["O", "8f", 0.2224, 0.4058, 0.3846]], "relaxed_in": "r²SCAN", "starting_structure": "a measured one from the Crystallography Open Database"}, "values": {"band_gap_eV": 6.42, "gap_type": "indirect", "valence_top_at": "near k = (0.09, 0, 0.31)", "conduction_bottom_at": "Γ", "least_direct_gap_eV": 6.48, "least_direct_gap_at": "Γ", "band_gap_with_spin_orbit_eV": 6.43}, "ground_state": {"method": "r²SCAN", "program": "dft", "energy_above_hull_meV_per_atom": 0, "band_gap_eV": 5.32, "magnetic_order": "none"}, "notes_on_the_results": {"notes": ["At their nearest, the two edges' k-points lie 0.21 Å⁻¹ apart.", "The gap with spin–orbit coupling is HSE06's, plus the 0.01 eV that the coupling adds to the gap in r²SCAN on this structure."], "on_the_method": {"known_error": "In our tests on 19 crystals other than halides to which it gave over 6 eV, HSE06 missed the measured gap, mostly an edge of absorption, by 0.65 eV on average, and was usually too narrow."}}, "run_times": {"this_property": ["HSE06 single point with band energies (30 atoms, 15 k-points, bands at 1 k-point): 52 s on 16 vCPUs (AMD EPYC).", "r²SCAN+SOC single point with band energies (30 atoms, 24 k-points, with a search for the band edges): 13 min on 16 vCPUs (AMD EPYC).", "Together these used 3.6 vCPU-hours.", "Of these, the runs added for a study of the band edges with spin–orbit coupling used 3.3 vCPU-hours."]}}